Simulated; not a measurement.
{"material": "amorphous SiO₂/largely crystalline HfO₂ with an oxide layer of 75% P and 25% Nd", "family": "dipole layers between amorphous silica and largely crystalline hafnia", "design": {"dopant": "P", "codopant": "Nd", "share": 25}, "added_cations_1e14_per_cm2": {"Nd": 1.81, "P": 5.44}, "method": "Learned potentials made this structure. NEP89 quenched the two films, and PET-MAD relaxed them, and then, with every mass set to 25 u, melted the middle of the stack at 5000 K, held it at 3200 K for 4.5 ps, cooled it to 1400 K in 9 ps and then to 100 K, and relaxed it. r²SCAN in our DFT code at 500 eV (PAW, Γ point, dipole correction) then relaxed it for up to 12 steps, towards 0.12 eV/Å. Atoms tagged 0 stayed where the potentials put them, and those tagged 2 moved as one body. The undoped stacks' and crystalline oxides' values were calculated beforehand in our DFT code, with the same PAW files. A threshold shift is the vacuum step of a blank, which is the same stack with a layer of HfO₂, less this stack's. The learned potential is poor for open 4f shells, so it melted La in place of Nd, and only the DFT relaxation tells the two apart. There Nd is trivalent, with its 4f electrons held in the core, so their levels are left out of the gap. In trials with P alone, no chain of bonds joined the silica to the hafnia in 3 of 16 cells. The shift of such a cell is that of two separate faces with the oxide between them, and not of a bonded gate stack.", "check_against_measurements": "This method missed its check: for six elements, differences between mean shifts were 0.32 V off, where 0.25 was allowed and predicting no change gives 0.44. That supports a large change's direction, and not its size. The other quantities are unchecked. No measured shift was compared for Nd. No measured shift was compared for P.", "limits": "There is no silicon channel, gate metal or fixed charge, and the layer was put at the interface by hand. The potentials have no explicit long-range electrostatics. PET-MAD's energies favour large dipoles more than r²SCAN's do, so it probably exaggerates differences between layers. The slab's free faces can set its gap. The melt's height is fixed by an assumed volume for each oxide, which the added thickness mostly repeats.", "note": "This is one small glass. Its step scatters from glass to glass by 0.6 to 1.2 V, depending on the layer, so only the mean of many is a prediction. A state's shares are as our DFT code divides it among the atoms, and another division would give other shares.", "caution": "Some of these results are doubtful; see the notes after them.", "zero_of_the_shifts": "The blank only adds HfO₂ to HfO₂, which should shift nothing, yet its vacuum step lies 0.26 ± 0.05 V from that of the stack with no layer, for an unknown cause. So the zero of these shifts is unsure by about that much, and those from the blank were mostly more negative than the measured ones.", "threshold_shift_of_all_cells_V": {"mean": -0.706, "standard_error": 0.099, "cells": 126, "mean_from_the_stack_with_no_layer": -0.432}, "r2SCAN": {"vacuum_step_hafnia_less_silica_eV": -0.472, "slab_gap_eV": 4.366, "highest_filled_state_shares": {"Si": 0.0, "O": 0.95, "Hf": 0.04, "Nd": 0.01, "P": 0.0}, "lowest_empty_state_shares": {"Si": 0.0, "O": 0.4, "Hf": 0.6, "Nd": 0.0, "P": 0.0}, "threshold_shift_V": -1.129, "largest_force_left_eV_per_angstrom": 0.592, "dopants": {"Nd": {"effective_coordination_number": 5.52, "oxygen_bond_angstrom": 2.394, "share_of_its_oxygens_on_Si": 0.46, "share_of_its_oxygens_on_Hf": 0.38}, "P": {"effective_coordination_number": 3.91, "oxygen_bond_angstrom": 1.537, "share_of_its_oxygens_on_Si": 0.17, "share_of_its_oxygens_on_Hf": 0.67}}, "Si_O_Si_bridges": 43, "oxygens_on_one_Si": 9, "O_O_bonds": 0}, "structure_from_the_learned_potentials": {"cell_angstrom": [10.5, 10.5, 30.0], "elements": "Si Si Si Si O Si O O O O O O O O Si O Si O O O O Si Si O Si O Si Si O Si O Si O O Si O O Si Si O Si O O O Si O Si O O O O O O O O Si O O O Si O O O O O O Si O O O Si O O O O Hf Hf Hf O O Hf O Hf O Hf O O Hf O O Hf Hf O O Hf Hf O O Hf Hf O O O O Hf O O Hf O Hf O O Hf O O O O O O O Hf O O O O Hf Hf O O O O O Hf Hf O O O O O O O O Hf Hf O Nd O O O O O P P O O O O O P O O P P O O O P O Nd O", "tags": "10110101010010101001100110010000001010010001110011011111001011010101111012222222211112211112212111111122111221212121221211121121221112221212222211111111111111111111111111", "positions_angstrom": [[6.134, 0.044, 13.487], [0.029, 0.477, 6.207], [5.382, 1.285, 10.99], [1.558, 1.098, 10.005], [0.359, 4.674, 5.568], [10.176, 2.124, 11.991], [9.82, 3.483, 7.59], [9.499, 0.679, 12.141], [0.684, 6.24, 7.777], [7.165, 9.839, 12.382], [0.181, 1.954, 5.555], [3.672, 9.9, 7.859], [10.452, 7.539, 9.826], [10.15, 7.222, 5.578], [4.414, 3.923, 9.477], [7.643, 7.976, 5.656], [10.357, 6.079, 9.15], [6.54, 6.491, 7.454], [8.519, 3.264, 5.287], [2.435, 0.688, 11.225], [1.44, 8.536, 11.948], [5.299, 6.483, 8.466], [2.772, 0.63, 7.257], [10.243, 7.893, 15.89], [8.504, 10.054, 11.541], [7.267, 3.893, 7.509], [9.726, 9.904, 8.728], [2.09, 3.149, 13.531], [4.418, 3.445, 7.958], [9.18, 8.419, 6.083], [9.658, 9.838, 5.407], [4.358, 3.107, 6.388], [4.987, 6.878, 5.376], [2.139, 1.494, 8.486], [2.071, 5.008, 10.918], [1.559, 10.446, 6.415], [6.176, 6.823, 16.384], [0.732, 6.16, 6.147], [6.57, 6.749, 5.866], [5.344, 8.042, 8.978], [3.713, 6.039, 6.038], [9.44, 8.628, 7.702], [3.912, 6.239, 7.642], [4.732, 2.663, 10.451], [4.421, 9.35, 9.24], [4.342, 8.04, 20.429], [8.556, 4.02, 8.464], [9.779, 0.637, 7.651], [4.99, 0.655, 12.435], [6.775, 4.322, 11.564], [2.232, 6.563, 5.646], [0.389, 2.127, 10.495], [5.33, 5.286, 9.557], [9.412, 8.731, 11.803], [8.26, 3.146, 9.762], [0.239, 8.625, 10.932], [7.074, 5.351, 5.216], [8.817, 5.601, 8.787], [8.944, 3.18, 12.071], [9.993, 3.36, 5.978], [0.557, 5.16, 10.301], [3.35, 8.764, 10.294], [3.708, 4.437, 5.69], [0.573, 9.954, 9.754], [3.584, 1.677, 6.299], [2.193, 4.076, 12.209], [7.146, 3.866, 5.884], [2.882, 4.308, 9.738], [2.765, 6.42, 11.271], [8.541, 10.103, 9.856], [2.991, 7.965, 11.665], [5.812, 2.971, 5.654], [0.697, 5.586, 21.074], [0.764, 6.701, 24.731], [7.767, 6.701, 24.724], [4.267, 0.082, 23.254], [6.016, 2.747, 24.354], [7.766, 0.084, 23.255], [6.016, 4.217, 22.961], [9.519, 6.746, 22.768], [9.516, 2.746, 24.361], [5.472, 9.48, 14.549], [4.486, 8.113, 15.698], [9.309, 3.659, 19.263], [4.028, 9.478, 19.036], [6.018, 6.745, 22.768], [9.517, 4.218, 22.97], [4.206, 3.788, 18.71], [4.798, 9.71, 17.197], [4.278, 7.315, 17.752], [0.65, 9.723, 19.505], [7.767, 5.332, 23.251], [7.762, 3.894, 24.781], [0.703, 8.183, 20.838], [0.767, 5.334, 23.257], [0.933, 4.371, 19.171], [5.479, 2.212, 18.538], [7.545, 2.693, 20.857], [1.29, 7.512, 17.145], [2.502, 1.755, 20.6], [0.664, 0.473, 21.101], [0.255, 3.233, 17.437], [2.513, 1.498, 22.772], [2.515, 9.47, 22.97], [9.433, 2.113, 20.802], [2.416, 0.256, 19.195], [3.069, 1.974, 13.92], [0.764, 0.084, 23.257], [6.018, 1.494, 22.771], [6.043, 6.666, 20.671], [2.513, 6.748, 22.773], [6.782, 1.155, 14.421], [4.266, 5.333, 23.252], [0.809, 3.016, 20.774], [4.268, 6.699, 24.727], [8.097, 0.225, 21.113], [9.515, 9.469, 22.965], [4.267, 3.892, 24.78], [4.305, 0.308, 20.895], [6.017, 9.466, 22.964], [5.891, 1.706, 20.483], [4.272, 2.926, 20.677], [7.862, 5.796, 21.023], [0.766, 1.452, 24.732], [0.029, 6.369, 18.735], [9.672, 6.847, 20.548], [2.516, 2.746, 24.357], [9.76, 1.304, 18.901], [7.765, 9.143, 24.782], [0.763, 9.144, 24.782], [2.217, 8.295, 18.902], [2.694, 5.413, 19.258], [2.625, 6.874, 20.607], [2.515, 7.997, 24.358], [4.267, 9.141, 24.781], [0.766, 3.894, 24.784], [2.426, 2.914, 18.881], [7.766, 1.451, 24.731], [4.321, 5.673, 21.201], [4.266, 1.45, 24.726], [2.516, 4.219, 22.968], [9.516, 1.497, 22.774], [6.017, 7.995, 24.354], [9.515, 7.995, 24.354], [7.297, 8.372, 21.045], [2.349, 10.372, 13.66], [6.585, 7.521, 18.8], [6.607, 10.212, 19.329], [5.615, 5.385, 18.65], [0.634, 2.398, 13.253], [9.034, 9.033, 19.5], [2.979, 5.047, 15.793], [7.726, 9.536, 20.168], [3.69, 8.401, 13.006], [2.155, 4.244, 14.748], [3.824, 4.131, 16.689], [8.636, 9.862, 16.309], [2.563, 8.474, 15.903], [9.49, 2.645, 18.043], [3.81, 6.132, 15.135], [5.258, 0.114, 9.859], [10.063, 9.442, 16.068], [5.714, 6.726, 17.822], [8.301, 2.434, 17.169], [6.984, 1.761, 11.231], [1.846, 5.657, 16.657], [7.635, 3.211, 11.215], [0.316, 10.202, 14.997], [6.704, 0.69, 16.617], [0.382, 9.532, 17.459]]}, "structure_after_r2SCAN": {"cell_angstrom": [10.5, 10.5, 30.0], "elements": "Si Si Si Si O Si O O O O O O O O Si O Si O O O O Si Si O Si O Si Si O Si O Si O O Si O O Si Si O Si O O O Si O Si O O O O O O O O Si O O O Si O O O O O O Si O O O Si O O O O Hf Hf Hf O O Hf O Hf O Hf O O Hf O O Hf Hf O O Hf Hf O O Hf Hf O O O O Hf O O Hf O Hf O O Hf O O O O O O O Hf O O O O Hf Hf O O O O O Hf Hf O O O O O O O O Hf Hf O Nd O O O O O P P O O O O O P O O P P O O O P O Nd O", "tags": "10110101010010101001100110010000001010010001110011011111001011010101111012222222211112211112212111111122111221212121221211121121221112221212222211111111111111111111111111", "positions_angstrom": [[6.191, 0.214, 13.313], [0.029, 0.477, 6.207], [5.359, 1.328, 10.879], [1.548, 1.109, 9.989], [0.359, 4.674, 5.568], [10.16, 2.118, 11.966], [9.82, 3.483, 7.59], [9.5, 0.669, 12.07], [0.684, 6.24, 7.777], [7.148, 9.856, 12.257], [0.181, 1.954, 5.555], [3.672, 9.9, 7.859], [10.541, 7.537, 9.835], [10.15, 7.222, 5.578], [4.373, 3.959, 9.453], [7.643, 7.976, 5.656], [10.352, 6.086, 9.149], [6.54, 6.491, 7.454], [8.519, 3.264, 5.287], [2.442, 0.686, 11.184], [1.522, 8.579, 11.969], [5.299, 6.483, 8.466], [2.772, 0.63, 7.257], [10.442, 8.303, 15.526], [8.53, 10.026, 11.497], [7.267, 3.893, 7.509], [9.726, 9.904, 8.728], [2.088, 3.202, 13.455], [4.418, 3.445, 7.958], [9.18, 8.419, 6.083], [9.658, 9.838, 5.407], [4.358, 3.107, 6.388], [4.987, 6.878, 5.376], [2.139, 1.494, 8.486], [2.037, 5.001, 10.843], [1.559, 10.446, 6.415], [6.4, 7.076, 15.723], [0.732, 6.16, 6.147], [6.57, 6.749, 5.866], [5.357, 8.043, 8.974], [3.713, 6.039, 6.038], [9.44, 8.628, 7.702], [3.912, 6.239, 7.642], [4.667, 2.697, 10.411], [4.431, 9.351, 9.206], [4.692, 8.678, 19.842], [8.556, 4.02, 8.464], [9.779, 0.637, 7.651], [4.956, 0.724, 12.317], [6.744, 4.307, 11.544], [2.232, 6.563, 5.646], [0.376, 2.128, 10.468], [5.312, 5.301, 9.565], [9.445, 8.714, 11.776], [8.293, 3.163, 9.765], [0.303, 8.626, 10.954], [7.074, 5.351, 5.216], [8.817, 5.601, 8.787], [8.9, 3.144, 12.077], [9.993, 3.36, 5.978], [0.51, 5.116, 10.276], [3.317, 8.772, 10.204], [3.708, 4.437, 5.69], [0.574, 9.961, 9.752], [3.584, 1.677, 6.299], [2.258, 4.063, 12.099], [7.146, 3.866, 5.884], [2.834, 4.356, 9.623], [2.699, 6.434, 11.168], [8.531, 10.074, 9.821], [3.013, 7.946, 11.558], [5.812, 2.971, 5.654], [1.064, 6.266, 20.545], [1.132, 7.413, 24.191], [8.135, 7.413, 24.184], [4.634, 0.794, 22.713], [6.384, 3.459, 23.814], [8.134, 0.796, 22.715], [6.384, 4.929, 22.421], [9.886, 7.458, 22.228], [9.883, 3.458, 23.82], [5.472, 9.714, 14.344], [4.614, 7.979, 14.831], [9.66, 4.236, 18.651], [4.279, 10.249, 18.575], [6.385, 7.457, 22.228], [9.885, 4.93, 22.43], [4.578, 4.478, 18.316], [5.062, 10.815, 16.994], [4.605, 7.938, 16.991], [0.974, 10.39, 18.976], [8.135, 6.044, 22.71], [8.13, 4.606, 24.241], [1.092, 8.858, 20.319], [1.134, 6.046, 22.716], [1.27, 5.008, 18.596], [5.979, 3.047, 18.079], [7.932, 3.385, 20.375], [1.542, 7.983, 16.732], [2.813, 2.449, 20.101], [0.995, 1.159, 20.592], [0.672, 3.721, 16.917], [2.881, 2.21, 22.231], [2.883, 10.182, 22.43], [9.802, 2.766, 20.267], [2.666, 0.979, 18.698], [3.133, 2.116, 13.867], [1.132, 0.796, 22.716], [6.386, 2.206, 22.23], [6.372, 7.375, 20.054], [2.88, 7.46, 22.232], [6.898, 1.393, 14.067], [4.634, 6.045, 22.712], [1.135, 3.709, 20.248], [4.636, 7.411, 24.186], [8.475, 0.887, 20.596], [9.883, 10.181, 22.424], [4.635, 4.604, 24.239], [4.675, 0.989, 20.359], [6.385, 10.178, 22.424], [6.292, 2.4, 19.968], [4.637, 3.58, 20.203], [8.224, 6.558, 20.453], [1.133, 2.164, 24.191], [0.349, 6.994, 18.222], [10.046, 7.524, 20.042], [2.884, 3.458, 23.816], [10.13, 1.862, 18.392], [8.132, 9.855, 24.241], [1.131, 9.856, 24.242], [2.542, 8.953, 18.344], [3.012, 6.115, 18.71], [2.972, 7.553, 20.071], [2.883, 8.709, 23.818], [4.635, 9.853, 24.24], [1.134, 4.606, 24.244], [2.792, 3.603, 18.433], [8.134, 2.164, 24.19], [4.695, 6.33, 20.637], [4.633, 2.162, 24.185], [2.884, 4.931, 22.427], [9.883, 2.209, 22.234], [6.384, 8.707, 23.814], [9.883, 8.708, 23.814], [7.459, 9.14, 20.412], [2.625, 10.491, 13.564], [6.913, 8.207, 18.063], [7.142, 11.01, 18.692], [5.906, 6.097, 18.149], [0.642, 2.48, 13.169], [9.403, 9.629, 19.052], [3.017, 5.228, 15.422], [8.095, 10.24, 19.61], [3.953, 8.298, 12.771], [2.031, 4.329, 14.624], [4.022, 4.5, 16.298], [8.864, 10.33, 15.891], [2.821, 8.738, 15.282], [9.881, 3.174, 17.487], [3.774, 6.127, 14.446], [5.263, 0.133, 9.778], [10.26, 9.85, 15.635], [6.024, 7.343, 17.179], [8.721, 2.943, 16.592], [6.953, 1.775, 11.11], [2.038, 6.046, 16.302], [7.62, 3.21, 11.196], [0.523, 10.52, 14.509], [6.998, 1.316, 16.319], [0.669, 10.027, 16.955]]}, "notes_on_the_results": {"known_limit": "Where our DFT code holds a lanthanide's 4f shell in the core, it uses pslibrary's PAW files with an added f projector. That projector was set by agreement with VASP, so a repeat in VASP isn't wholly independent. "}, "run_times": ["melt and quench of 2 cells with the learned potential PET-MAD, 64 runs (170 atoms): 2,519 to 5,143 s each on 4 vCPUs (AMD EPYC, Intel Xeon).", "r²SCAN relaxation in our DFT code, 127 runs (170 atoms): 147 to 1,183 s each on 16 vCPUs (AMD EPYC, Intel Xeon).", "HSE06 single point in our DFT code, 4 runs (170 atoms): 701 to 963 s each on 16 vCPUs (Intel Xeon).", "r²SCAN relaxation in our DFT code (170 atoms): 905 s on 16 vCPUs (Intel Xeon)."]}